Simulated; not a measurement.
{"formula": "LiTa3O8", "space_group": "P2_1/c", "property": "Seebeck coefficient against doping and temperature", "of": {"carriers": "electrons"}, "method": {"name": "Boltzmann equation at a constant relaxation time, on HSE06's bands with spin–orbit coupling, as our own script fitted them to its levels and r²SCAN's", "program": "The DFT code and BoltzTraP2 26.3.1", "known_error": "In our only tests with gaps over 1 eV in r²SCAN, on three oxides and TiCoSb, whose gaps reach 2.2 eV, it fell short of all 14 measured coefficients, typically by a third. Our checks add no k-points between the lines that a note describes, so a value can occasionally be off by several times what they show, above all where many bands cross near an edge, as in a supercell."}, "notes": ["Each mass is that of one parabolic band with as many electrons and the same conductivity or Seebeck coefficient.", "The values without an axis are for grains of all orientations side by side. In so low a symmetry the axes are the conductivity's principal ones, which are found anew at each doping and temperature.", "While one sign of carrier conducts, the coefficient depends on how the relaxation time changes with energy, and not on its length. The second set of values has scattering in proportion to the density of states, which in doped crystals missed measurements by more, nearly always falling short, and sometimes had the wrong sign.", "Doping only moves the Fermi level in the static crystal's bands, which is crude at 10²¹ per cm³. Phonon drag and polarons are left out, and whether the crystal can be so doped or so heated isn't calculated.", "The remaining notes are on the crystal's structure and ground state.", "In a wide-gap oxide of Ti, V, Nb, Ta, Mo or W, the gap in r²SCAN is typically 0 to 15% below the measured edge of absorption, by our tests."], "caution": "Some of these results are doubtful; see the notes after them.", "structure": {"cell": {"a": 7.463, "b": 5.045, "c": 15.269, "beta": 107.26}, "sites": [["Li", "4e", 0.237, 0.2438, 0.0786], ["Ta", "4e", 0.0105, 0.7405, 0.1627], ["Ta", "4e", 0.2517, 0.7431, 0.4225], ["Ta", "4e", 0.498, 0.7387, 0.1666], ["O", "4e", 0.0005, 0.0634, 0.0983], ["O", "4e", 0.0854, 0.5882, 0.7844], ["O", "4e", 0.1477, 0.0652, 0.4513], ["O", "4e", 0.2345, 0.6003, 0.1545], ["O", "4e", 0.2769, 0.085, 0.8455], ["O", "4e", 0.3544, 0.6059, 0.5392], ["O", "4e", 0.4182, 0.0669, 0.2182], ["O", "4e", 0.4605, 0.5785, 0.8985]], "relaxed_in": "r²SCAN", "starting_structure": "a calculated one from the Materials Cloud three-dimensional crystals database, as copied in the data set Massive Atomic Diversity"}, "values": {"net_doping_per_cm3": [1e+18, 1e+19, 1e+20, 1e+21], "seebeck_coefficient_microvolt_per_K": {"300 K": [-656, -458, -263, -99], "600 K": [-745, -547, -350, -162], "900 K": [-788, -590, -392, -197]}, "seebeck_coefficient_with_scattering_by_density_of_states_microvolt_per_K": {"300 K": [-595, -397, -203, -48], "600 K": [-696, -497, -301, -122], "900 K": [-754, -555, -358, -170]}, "seebeck_coefficient_by_axis_microvolt_per_K": {"best conducting": {"300 K": [-667, -469, -274, -97], "600 K": [-741, -542, -344, -151], "900 K": [-776, -578, -380, -182]}, "second": {"300 K": [-652, -454, -258, -85], "600 K": [-736, -538, -341, -154], "900 K": [null, null, null, null]}, "third": {"300 K": [-622, -424, -234, -130], "600 K": [-772, -574, -379, null], "900 K": [null, null, null, -193]}}, "conductivity_over_relaxation_time_1e18_per_ohm_m_s": {"300 K": [0.007, 0.07, 0.67, 4.6], "600 K": [0.0042, 0.042, 0.41, 3.5], "900 K": [0.0031, 0.031, 0.31, 2.8]}, "conductivity_over_relaxation_time_by_axis_1e18_per_ohm_m_s": {"best conducting": {"300 K": [0.013, 0.13, 1.2, 8.9], "600 K": [0.0078, 0.077, 0.76, 6.3], "900 K": [0.0055, 0.055, 0.55, 4.8]}, "second": {"300 K": [0.0049, 0.049, 0.46, 3.0], "600 K": [0.0028, 0.028, 0.27, 2.2], "900 K": [0.002, 0.02, 0.2, null]}, "third": {"300 K": [0.0037, 0.037, 0.33, 1.8], "600 K": [0.0022, 0.022, 0.21, null], "900 K": [null, 0.019, 0.19, 1.7]}}, "fermi_level_above_the_conduction_band_bottom_eV": {"300 K": [-0.14, -0.08, -0.02, 0.06], "600 K": [-0.35, -0.23, -0.11, 0.03], "900 K": [-0.57, -0.39, -0.21, -0.02]}, "conductivity_mass_in_electron_masses": {"300 K": [4.0, 4.0, 4.2, 6.2], "600 K": [6.7, 6.7, 6.8, 8.2], "900 K": [9.0, 9.0, 9.1, 10]}, "seebeck_mass_in_electron_masses": {"300 K": [3.5, 3.5, 3.5, 3.5], "600 K": [3.5, 3.5, 3.5, 3.4], "900 K": [3.3, 3.3, 3.2, 3.1]}, "highest_power_factor_over_relaxation_time_1e10_W_per_m_K2_s": {"300 K": 5.7, "600 K": 9.2, "900 K": 11}, "doping_at_that_power_factor_per_cm3": {"300 K": 3e+20, "600 K": 8e+20, "900 K": 1e+21}, "seebeck_coefficient_at_that_power_factor_microvolt_per_K": {"300 K": -174, "600 K": -182, "900 K": -197}, "gap_of_these_bands_eV": 5.22}, "ground_state": {"method": "r²SCAN", "program": "dft", "energy_above_hull_meV_per_atom": 0, "magnetic_order": "none"}, "notes_on_the_results": {"notes": ["The bands are r²SCAN's, corrected by a fit to HSE06's own levels at 35 k-points. Near the edges the fit misses a point that is left out of it by about 4 meV, on average.", "The bands have a gap of 5.22 eV, against a gap of 4.14 eV in r²SCAN with spin–orbit coupling.", "The sums count the calculated bands' states within 1.2 eV of the band edges, with BoltzTraP2's limit on the Fermi function's argument (fd._FD_XMAX) set to 60. For the second set, our script finds the mean squared velocity at each energy in bins of 0.005 meV, on up to eight randomly shifted k-meshes.", "BoltzTraP2 interpolated the bands from 435 k-points that symmetry leaves distinct, and misses further points near the edges by about 2 meV. The crystal's lattice planes lie up to 14.6 Å apart, so each k-point near a band edge was put on a line of 16 across the zone, at right angles to those planes. As a check, the sums were repeated with lines of half as many, and with a Fourier series that is smoother from one line to the next, each time with other random shifts. That changes the given tables of Seebeck coefficients and conductivities by 5% or less, with a coefficient's size taken as at least 86 μV/K and at most 500. Any that it changes by over 5%, or doesn't give, is null, as is an axis's coefficient wherever its conductivity is. So is any mass or power factor that rests on one, or itself changes by over 10%, or whose best doping isn't settled.", "The highest power factor is sought among the dopings of 10¹⁷ to 10²¹ per cm³ that give the coefficient the carriers' own sign, and leave the Fermi level within 0.5 eV of the gap. At 900 K it is still rising at one of those limits."]}, "run_times": {"this_property": ["r²SCAN+SOC single point with band energies, 5 runs (48 atoms, 18 k-points): from 29 s (bands at 5 k-points) to 96 s (bands at 39 k-points) on 16 vCPUs (AMD EPYC), summing to 5.3 min.", "Gaussian-process model of a hybrid's correction to the bands, 3 runs: 1 to 2 s each on 4 vCPUs (AMD EPYC), summing to 5 s.", "HSE06+SOC single point with band energies, 5 runs (48 atoms, 8 k-points, bands at 6 k-points, light settings): 2.6 to 3.8 min each on 32 vCPUs (AMD EPYC), summing to 15 min.", "r²SCAN+SOC single point with band energies, 9 runs (48 atoms, 18 k-points): from 95 s to 8.9 min (both of those: bands at 41 k-points) on 16 vCPUs (Intel Xeon), summing to 36 min.", "BoltzTraP2, band interpolation and Boltzmann transport, 3 runs (48 atoms, 42 bands): from 17 s (223 irreducible k-points) to 96 s (435 irreducible k-points) on 4 vCPUs, summing to 2.4 min.", "Together these used 19 vCPU-hours."]}}